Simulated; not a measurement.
{"formula": "Ti5NbC5", "space_group": "C2/m", "property": "electric field gradients and quadrupole couplings", "method": {"name": "r²SCAN", "program": "dft", "known_error": "In our tests on 74 crystals, 83 quadrupole couplings of various elements lay typically 10% from the measured ones, and within 25% four times in five, though small ones can be far off."}, "notes": ["The gradients are for atoms at rest. Vzz is the tensor's principal value of largest size. A coupling is the size of eQVzz/h, for the isotope's tabulated quadrupole moment Q (Stone, IAEA, INDC(NDS)-0833, 2021). A site's number counts its element's sites in the structure's order."], "caution": "Some of these results are doubtful; see the notes after them.", "values": {"sites": {"Ti1": {"Vzz_1e21_V_per_m2": 9.76, "asymmetry": 0.09, "isotope": "49Ti", "quadrupole_coupling_size_MHz": 58.3, "highest_NQR_line_MHz": 12.5}, "Ti2": {"Vzz_1e21_V_per_m2": 2.51, "asymmetry": 0.56, "isotope": "49Ti", "quadrupole_coupling_size_MHz": 15.0, "highest_NQR_line_MHz": 3.11}, "Ti3": {"Vzz_1e21_V_per_m2": 3.23, "asymmetry": 0.13, "isotope": "49Ti", "quadrupole_coupling_size_MHz": 19.3, "highest_NQR_line_MHz": 4.13}, "Nb": {"Vzz_1e21_V_per_m2": 1.53, "asymmetry": 0.02, "Vzz_axis": "at 90° to its shortest bond (to C)", "isotope": "93Nb", "quadrupole_coupling_size_MHz": 11.8, "highest_NQR_line_MHz": 1.97}, "C1": {"Vzz_1e21_V_per_m2": 0.52, "asymmetry": 0.5}, "C2": {"Vzz_1e21_V_per_m2": 0.53, "asymmetry": 0.88}, "C3": {"Vzz_1e21_V_per_m2": -0.36, "asymmetry": 0.41}}}, "structure": {"cell": {"a": 9.738, "b": 4.353, "c": 6.166, "beta": 108.46}, "sites": [["Ti", "2a", 0, 0, 0], ["Ti", "4i", 0.3221, 0, 0.1695], ["Ti", "4i", 0.3288, 0, 0.6532], ["Nb", "2c", 0, 0, 0.5], ["C", "2d", 0, 0.5, 0.5], ["C", "4i", 0.1683, 0, 0.3298], ["C", "4i", 0.1684, 0, 0.8395]], "relaxed_in": "r²SCAN", "starting_structure": "a calculated one from the Alexandria database"}, "ground_state": {"method": "r²SCAN", "program": "dft", "energy_above_hull_meV_per_atom": 32, "magnetic_order": "none"}, "notes_on_the_results": {"notes": ["By Löwdin's projections, Nb's d orbitals hold 3.95 electrons, and dxy + dx²−y² − (dxz + dyz)/2 − dz² is +0.02, with z along the axis of Vzz. These counts move charge from anions to cations, so they compare only between sites with like neighbours, and to about 0.03 electron. A positive imbalance makes Vzz more positive, but uneven p orbitals, which aren't counted, often outweigh it.", "At Ti1, Ti2, Ti3, C1, C2 and C3, a coarser mesh of k-points may change the gradient by up to a quarter, or by 0.04 × 10²¹ V/m² where it is small.", "Where the asymmetry is near 1, Vzz's sign and axis say little."]}, "run_times": {"this_property": ["r²SCAN single point with electric field gradients, 2 runs (11 atoms): 12 s (784 k-points) and 19 s (1,617 k-points) on 16 vCPUs (AMD EPYC).", "r²SCAN single point (11 atoms, 784 k-points): 14 s on 16 vCPUs (AMD EPYC).", "Together these used 12 vCPU-minutes."]}}